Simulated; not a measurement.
{"formula": "K3YPu2S6", "space_group": "C2/m", "property": "effective masses", "method": {"name": "r²SCAN+rVV10 without spin–orbit coupling or phonons, as the bare bands' conductivity masses, averaged over each edge's carriers at 300 K", "program": "The DFT code and BoltzTraP2 26.3.1"}, "notes": ["A carrier's mass is the harmonic mean over directions.", "The distance to the next band is the least at one k-point, among the states within 0.1 eV of the edge.", "The moments are held in their order, which a real crystal may have lost at 300 K. Another order, even of nearly the same energy, can halve or double a heavy mass.", "Values are capped at 50 mₑ. A heavier mass is only rough, and the interpolation's noise can make it far too light.", "The magnetic cell is 4 times as large as the crystal's primitive cell. That folds the bands, so the next band can be the same one, brought from another wavevector.", "In reality an actinide's 5f bands are much changed by spin–orbit coupling and by correlation, which are left out, so the figures for any edge that is made of them are only a rough guide.", "The remaining notes are on the crystal's structure and ground state.", "A partly filled 5f shell has several states in r²SCAN, and a calculation can end in one that is up to 0.1 eV per atom above the lowest, with another gap and another ranking of the magnetic orders.", "r²SCAN puts the filled 5f levels of plutonium too high and the empty ones too low, so the real gap may be much wider than r²SCAN's.", "With spin–orbit coupling a gap in r²SCAN+rVV10 is usually too narrow, so it needn't be nearer the real one than the gap without.", "r²SCAN+rVV10 can choose the wrong magnetic order, or give one to a crystal that really has none."], "caution": "Some of these results are doubtful; see the notes after them.", "values": {"electron_mass_mₑ": 39, "electron_masses_by_direction_mₑ": {"along b": 14, "at 3° from the normal to the bc plane": "over 50", "at 3° from c": "over 50"}, "electron_density_of_states_mass_mₑ": 17, "effective_density_of_conduction_states_at_300_K_per_cm3": 1.8e+21, "distance_to_the_next_conduction_band_of_its_spin_eV": 0.0, "hole_mass_mₑ": "over 50", "hole_masses_by_direction_mₑ": {"along b": "over 50", "at 13° from the normal to the ab plane": "over 50", "at 13° from a": "over 50"}, "hole_density_of_states_mass_mₑ": 21, "effective_density_of_valence_states_at_300_K_per_cm3": 2.4e+21, "distance_to_the_next_valence_band_of_its_spin_eV": 0.0}, "structure": {"cell": {"a": 7.105, "b": 12.308, "c": 7.614, "beta": 108.06}, "sites": [["K", "2a", 0, 0, 0], ["K", "4g", 0, 0.3327, 0], ["Y", "2d", 0, 0.5, 0.5], ["Pu", "4h", 0, 0.1666, 0.5], ["S", "4i", 0.2403, 0, 0.7057], ["S", "8j", 0.2327, 0.3359, 0.7056]], "relaxed_in": "r²SCAN+rVV10", "starting_structure": "a calculated one from the Alexandria database"}, "ground_state": {"method": "r²SCAN+rVV10", "program": "dft", "energy_above_hull_meV_per_atom": 0, "magnetic_order": "antiferromagnetic"}, "notes_on_the_results": {"notes": ["Electrons: 14.4 mₑ along b, 250 at 3° from the normal to the bc plane and 420 at 3° from c, with a harmonic mean of 39.5. Their density-of-states mass, with all bands and valleys, is 17.2 mₑ. At the edge's own wavevector, the next band of its spin lies 0.01 eV higher. Among the states within 0.1 eV of the edge, that vertical distance falls to zero.", "Holes: 82 mₑ along b, 610 at 13° from the normal to the ab plane and over 3900 at 13° from a, with a harmonic mean of 210. Their density-of-states mass, with all bands and valleys, is 21.1 mₑ. At the edge's own wavevector, the next band of its spin lies 0.01 eV lower. Among the states within 0.1 eV of the edge, that vertical distance falls to zero.", "HSE06 puts a band edge in another valley, so the masses may differ from these.", "The gap of these bands, 0.90 eV, is well under HSE06's, 2.64, so their edges may be other states than the real ones, or have other shapes.", "The remaining notes are on the crystal's structure and ground state.", "The ground state's moments on plutonium are the spins alone, without the orbital moments that spin–orbit coupling brings. The real moments on plutonium, and their order, may be quite different, or they may vanish.", "In its magnetic order, a distortion shifts atoms by up to 0.01 Å, which is averaged out in the structure that is given.", "The ground state's band edges weren't searched for again with spin–orbit coupling, so its gap with that may be too wide."], "on_the_method": {"known_error": "We have no test on magnets or on bands as narrow as its electrons' and holes', whose masses depend strongly on the functional, and whose real carriers often hop as small polarons."}}, "run_times": {"this_property": ["r²SCAN+rVV10 single point with band energies, 8 runs (48 atoms, 48 k-points, spin-polarised): from 9.5 min (bands at 1 k-point) to 30 min (bands at 160 k-points) on 32 vCPUs, summing to 2.1 h.", "BoltzTraP2, band interpolation and Boltzmann transport (48 atoms, 42 bands, 99 irreducible k-points): 4 s on 4 vCPUs (AMD EPYC).", "Together these used 68 vCPU-hours."]}}